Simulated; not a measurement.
{"formula": "GaSiTe", "space_group": "R-3m", "property": "spin–orbit splittings at the band edges", "method": {"name": "r²SCAN with spin–orbit coupling", "program": "dft", "known_error": "In our tests on 11 semiconductors with no atom heavier than tellurium, r²SCAN's split-off energies were typically 5% under the measured ones (in Carrier and Wei, arXiv:cond-mat/0403409), while its gaps are usually too narrow, and its spin splittings have had only one test against measurement (Sakano et al., arXiv:1205.3005)."}, "notes": ["The bands, and so the gap, were made self-consistent with spin–orbit coupling, with no atom moved.", "The crystal has an inversion, which with time reversal keeps every level twofold, so no band's spins are split.", "Coordinates of k are in the reciprocal axes of the conventional cell.", "The remaining notes are on the crystal's structure and ground state.", "Without spin–orbit coupling, a narrow gap in r²SCAN+rVV10 of a compound of Sb, Te, Hg or Tl can be too wide as well as too narrow."], "structure": {"cell": {"a": 3.982, "c": 34.869}, "sites": [["Ga", "6c", 0, 0, 0.2455], ["Si", "6c", 0, 0, 0.177], ["Te", "6c", 0, 0, 0.3841]], "relaxed_in": "r²SCAN+rVV10", "starting_structure": "a calculated one, made by putting other elements into a structure from the Materials Project or the Crystallography Open Database and relaxing it with the learned potential PET-OMat"}, "values": {"r²SCAN_gap_without_the_coupling_eV": 0.82, "r²SCAN_gap_with_the_coupling_eV": 0.74, "valence_top_at": "zone-boundary point k = (0, 0, 1.5)", "conduction_bottom_at": "near k = (0, 0.43, 0.55)", "valence_spin_splitting_meV": 0, "valence_spin_splitting_coefficient_α_eV_Å": 0, "conduction_spin_splitting_meV": 0, "conduction_spin_splitting_coefficient_α_eV_Å": 0}, "ground_state": {"method": "r²SCAN+rVV10", "program": "dft", "energy_above_hull_meV_per_atom": 25, "magnetic_order": "none"}, "notes_on_the_results": {"notes": ["Without the coupling, neither edge is a threefold level that lies clear of the other bands, so no split-off energy is given."]}, "run_times": {"this_property": ["r²SCAN single point, 2 runs (6 atoms): 5 s (100 k-points) and 11 s (338 k-points) on 4 vCPUs (AMD EPYC).", "r²SCAN single point with band energies, 2 runs (6 atoms, 169 k-points): 7 s (bands at 14 k-points) and 13 s (bands at 89 k-points) on 4 vCPUs (AMD EPYC).", "r²SCAN+SOC single point with band energies (6 atoms, 98 k-points, with a search for the band edges over many further k-points): 8 s on 16 vCPUs (AMD EPYC).", "Together these used 4.5 vCPU-minutes."]}}